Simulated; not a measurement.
{"formula": "TcF6", "space_group": "Pnma", "property": "band gap", "method": {"name": "HSE06, without phonons or spin–orbit coupling", "program": "dft", "known_error": "In our one test on a magnet of a 4d or 5d metal HSE06's gap was about 2 eV wider than the measured one, and in 44 magnetic insulators of 3d metals it missed by 0.7 eV on average."}, "notes": ["The least direct gap is taken within one spin.", "HSE06's band edges were sought on its k-mesh, at points where the ground state's bands lie at or near their edges, and where its own levels pointed to a narrower gap. So a place that symmetry doesn't fix is usually taken from those bands, and is only rough.", "An atomic sphere holds only a third to three quarters of a 4d or 5d ion's spin.", "Coordinates of k are in the reciprocal axes of the conventional cell.", "The remaining notes are on the crystal's structure and ground state.", "r²SCAN+rVV10 can choose the wrong magnetic order, or give one to a crystal that really has none."], "caution": "The crystal's structure or ground state is in some doubt; see the notes after the results.", "structure": {"cell": {"a": 9.094, "b": 8.395, "c": 4.807}, "sites": [["Tc", "4c", 0.1273, 0.25, 0.0829], ["F", "4c", 0.007, 0.25, 0.7759], ["F", "4c", 0.2478, 0.25, 0.3902], ["F", "8d", 0.015, 0.0945, 0.2391], ["F", "8d", 0.2399, 0.0945, 0.9286]], "relaxed_in": "r²SCAN+rVV10", "starting_structure": "a calculated one from the Materials Cloud three-dimensional crystals database, as copied in the data set Massive Atomic Diversity"}, "values": {"band_gap_eV": 1.78, "gap_type": "indirect, but nearly direct", "valence_top_at": "near k = (0, 0, 0.4)", "conduction_bottom_at": "zone-boundary point k = (0, 0.5, 0.5)", "least_direct_gap_eV": 1.79, "least_direct_gap_at": "zone-boundary point k = (0, 0.5, 0.5)", "sizes_of_the_largest_moments_within_atomic_spheres_μB": {"Tc": 0.53}}, "ground_state": {"method": "r²SCAN+rVV10", "program": "dft", "energy_above_hull_meV_per_atom": 0, "band_gap_eV": 0.19, "magnetic_order": "ferromagnetic", "kind_of_order_is_decided_in_this_method": false}, "notes_on_the_results": {"notes": ["Both edges belong to the majority spin.", "The remaining notes are on the crystal's structure and ground state.", "The magnetic order is undecided, since the lowest states are too close to rank with confidence.", "The gap depends on the order: in r²SCAN+rVV10 and on the same k-points, another state, with opposed spins and no net moment, has a gap that is 0.05 eV wider."]}, "run_times": {"this_property": ["HSE06 single point with band energies, 2 runs (28 atoms, 45 k-points, bands at 7 k-points, spin-polarised): 57 s to 2.1 min each on 16 vCPUs."]}}